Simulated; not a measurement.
{"formula": "Mg3In2Sn", "space_group": "Cmmm", "property": "Mössbauer parameters", "of": {"nucleus": "119Sn"}, "method": {"name": "r²SCAN", "program": "dft", "known_error": "In our tests its isomer shifts missed 27 measured ones by 0.12 mm/s on average, and its splittings were typically a quarter off, and too large for tin(II)."}, "notes": ["The parameters are for atoms at rest. Velocities are for the γ ray of 23.87 keV. The splitting has the sign of eQVzz, for the excited level's tabulated quadrupole moment Q of −132 mb (Stone, IAEA, INDC(NDS)-0833, 2021).", "The isomer shift is against CaSnO₃ or SnO₂, from the density at the nucleus by a straight line that is fitted to the measured shifts of 27 sites. How well it ranks similar crystals hasn't been tested.", "Spin–orbit coupling is left out, which can move the gradients at and beside In and Sn. In our tests it moved some heavy elements' by next to nothing, and Bi's in Bi₂Se₃ by over half."], "caution": "The crystal's structure or ground state is in some doubt; see the notes after the results.", "values": {"sites": {"Sn": {"isomer_shift_mm_per_s": 2.45, "quadrupole_splitting_mm_per_s": -0.52, "Vzz_1e21_V_per_m2": 6.11, "asymmetry": 0.37, "Vzz_axis": "along c (towards a neighbouring Sn)"}}}, "structure": {"cell": {"a": 5.315, "b": 15.973, "c": 3.298}, "sites": [["Mg", "2a", 0, 0, 0], ["Mg", "4i", 0, 0.3379, 0], ["In", "4j", 0, 0.173, 0.5], ["Sn", "2c", 0.5, 0, 0.5]], "relaxed_in": "r²SCAN", "starting_structure": "a calculated one from the Alexandria database"}, "ground_state": {"method": "r²SCAN", "program": "dft", "energy_above_hull_meV_per_atom": 96, "magnetic_order": "none"}, "notes_on_the_results": {"notes": ["At Sn, a coarser mesh of k-points changes the quadrupole splitting by 0.04 mm/s.", "By Löwdin's projections, Sn's valence shell holds 1.77 s and 3.42 p electrons, of which the p orbital along the axis of Vzz holds 1.01 electrons, and the two across it 1.20 each on average. These counts move charge from anions to cations, so they compare only between sites with like neighbours, and to about 0.03 electron. In our tests an imbalance of under 0.2 electron followed the gradient poorly. In a few test crystals an s electron was worth about +3.6 mm/s of shift, and a p electron −0.4.", "The remaining notes are on the crystal's structure and ground state.", "Another structure of this formula, one from Alexandria in space group P4/mmm, lies 27 meV per atom below the crystal."]}, "run_times": {"this_property": ["r²SCAN single point with electric field gradients (6 atoms, 2,880 k-points): 14 s on 16 vCPUs (AMD EPYC).", "r²SCAN single point with electric field gradients (6 atoms, 1,296 k-points): 38 s on 4 vCPUs (Intel Xeon).", "r²SCAN single point (6 atoms, 640 k-points): 24 s on 4 vCPUs (Intel Xeon).", "Together these used 7.9 vCPU-minutes."]}}